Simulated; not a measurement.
{"formula": "FrTl2NbS4", "space_group": "I-42m", "property": "electric field gradients and quadrupole couplings", "method": {"name": "r²SCAN+rVV10", "program": "dft", "known_error": "In our tests on 74 crystals, 83 quadrupole couplings of various elements lay typically 10% from the measured ones, and within 25% four times in five, though small ones can be far off."}, "notes": ["The gradients are for atoms at rest. Vzz is the tensor's principal value of largest size. A coupling is the size of eQVzz/h, for the isotope's tabulated quadrupole moment Q (Stone, IAEA, INDC(NDS)-0833, 2021).", "Spin–orbit coupling is left out, which can move the gradients at and beside Tl. In our tests it moved some heavy elements' by next to nothing, and Bi's in Bi₂Se₃ by over half.", "We haven't compared a gradient at Fr and Tl with measurement, so the known error doesn't cover it.", "The remaining notes are on the crystal's structure and ground state.", "Nearly all the compounds of Fr from which the hull is built are copies of like elements' compounds, so a missing competing phase is likelier than usual.", "The gap in r²SCAN+rVV10 is typically 20 to 30% too narrow, by our tests.", "With spin–orbit coupling a gap in r²SCAN+rVV10 is usually too narrow, so it needn't be nearer the real one than the gap without."], "caution": "Some of these results are doubtful; see the notes after them.", "values": {"sites": {"Fr": {"Vzz_1e21_V_per_m2": -21.6, "asymmetry": 0.0}, "Tl": {"Vzz_1e21_V_per_m2": -15.8, "asymmetry": 0.06}, "Nb": {"Vzz_1e21_V_per_m2": 3.59, "asymmetry": 0.0, "Vzz_axis": "along c", "isotope": "93Nb", "quadrupole_coupling_size_MHz": 27.8, "highest_NQR_line_MHz": 4.63}, "S": {"Vzz_1e21_V_per_m2": -2.42, "asymmetry": 0.92, "isotope": "33S", "quadrupole_coupling_size_MHz": 4.05, "highest_NQR_line_MHz": 2.3}}}, "structure": {"cell": {"a": 7.702, "c": 8.455}, "sites": [["Fr", "2a", 0, 0, 0], ["Tl", "4c", 0, 0.5, 0], ["Nb", "2b", 0, 0, 0.5], ["S", "8i", 0.1753, 0.1753, 0.3514]], "relaxed_in": "r²SCAN+rVV10", "starting_structure": "a guess, made by putting other elements into another crystal's structure, with its cell estimated from like compounds, by learned potentials and a fit to DFT's volumes"}, "ground_state": {"method": "r²SCAN+rVV10", "program": "dft", "energy_above_hull_meV_per_atom": 24, "magnetic_order": "none"}, "notes_on_the_results": {"notes": ["By Löwdin's projections, Nb's d orbitals hold 3.83 electrons, and dxy + dx²−y² − (dxz + dyz)/2 − dz² is +0.04, with z along the axis of Vzz. These counts move charge from anions to cations, so they compare only between sites with like neighbours, and to about 0.03 electron. A positive imbalance makes Vzz more positive, but uneven p orbitals, which aren't counted, often outweigh it.", "Where the asymmetry is near 1, Vzz's sign and axis say little."]}, "run_times": {"this_property": ["r²SCAN+rVV10 single point with electric field gradients (8 atoms, 192 k-points): 17 s on 4 vCPUs (AMD EPYC).", "r²SCAN+rVV10 single point (8 atoms, 192 k-points): 22 s on 4 vCPUs (AMD EPYC).", "Together these used 2.6 vCPU-minutes."]}}